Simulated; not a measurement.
{"formula": "YHfAu4", "space_group": "P4/mmm", "property": "surface energy and work function", "of": {"face": "(0 0 1)", "terminations": ["Au, with Hf at 1.42 Å beneath it as cut", "Au, with Y at 1.57 Å beneath it as cut"]}, "method": {"name": "r²SCAN on a slab", "program": "dft", "known_error": "In our r²SCAN tests, work functions were 0.2 eV too low on average and up to 0.7 (37 faces of 16 crystals), and five elements' mean surface energies within 21% of measurement; compounds' are untested."}, "notes": ["The surface stress is rough: in our test on one face of a metal, it went from 0.8 to 1.9 N/m with the mesh and the thickness.", "The cut breaks 30.5 Au–Au (2.95 Å), 7.6 Hf–Au (2.88 Å) and 7.6 Y–Au (3.04 Å) bonds per nm², for the two new faces together.", "The slab's two sides differ, so its energy and stress are their means, and any pair of numbers is in the order of the terminations.", "The slab is bare and stoichiometric. A learned potential (PET-OMat) chose its cut and starting positions, from which r²SCAN relaxed it, with its middle held. A reconstruction may have been missed, and no other thickness was tried.", "The values leave out spin–orbit coupling."], "values": {"mean_surface_energy_J_per_m2": 1.59, "work_function_eV": [4.99, 4.73], "mean_tensile_surface_stress_averaged_over_directions_N_per_m": 2.1, "outer_atoms_move_out_from_slab_middle_A": [{"Au": -0.07}, {"Au": 0.05}]}, "structure": {"cell": {"a": 3.623, "c": 8.908}, "sites": [["Y", "1a", 0, 0, 0], ["Hf", "1d", 0.5, 0.5, 0.5], ["Au", "2g", 0, 0, 0.341], ["Au", "2h", 0.5, 0.5, 0.1762]], "relaxed_in": "r²SCAN", "starting_structure": "a calculated one from the Open Quantum Materials Database", "slab": {"atoms": 12, "thickness_A": 17.8, "surface_cell": {"a": 3.62, "b": 3.62, "gamma": 90.0}}}, "ground_state": {"method": "r²SCAN", "program": "dft", "energy_above_hull_meV_per_atom": 3, "magnetic_order": "none"}, "notes_on_the_results": {"notes": ["Another cut of this face gives 1.63 J/m², as the mean of its two sides."]}, "run_times": {"this_property": ["The learned potential PET-OMat, first guess at the structure, which DFT may not use (6 atoms): 10 s on 4 vCPUs (AMD EPYC).", "The learned potential PET-OMat, screening and relaxations of candidate slabs, 3 runs (at most 112 atoms): from 29 s (1 face) to 3.4 min (14 faces) on 16 vCPUs (AMD EPYC), summing to 4.7 min.", "r²SCAN relaxation in a fixed cell, 6 runs (cell with vacuum): from 16 s (12 atoms, 100 k-points, 4 steps) to 97 s (48 atoms, 25 k-points, 5 steps) on 16 vCPUs, summing to 4.6 min.", "r²SCAN single point, 8 runs: from 25 s (12 atoms, 960 k-points) to 2.3 min (48 atoms, 56 k-points, cell with vacuum) on 16 vCPUs, summing to 7.9 min.", "r²SCAN single point, 4 runs: from 30 s (6 atoms, 1,800 k-points) to 83 s (6 atoms, 2,002 k-points) on 4 vCPUs (Intel Xeon), summing to 3.9 min.", "Together these used 4.9 vCPU-hours.", "These runs were for 6 cuts of its faces together."]}}